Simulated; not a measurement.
{"formula": "SbPO2F6", "space_group": "P-1", "property": "electric field gradients and quadrupole couplings", "method": {"name": "r²SCAN+rVV10", "program": "dft", "known_error": "In our tests on 74 crystals, 83 quadrupole couplings of various elements lay typically 10% from the measured ones, and within 25% four times in five, though small ones can be far off."}, "notes": ["The gradients are for atoms at rest. Vzz is the tensor's principal value of largest size. A coupling is the size of eQVzz/h, for the isotope's tabulated quadrupole moment Q (Stone, IAEA, INDC(NDS)-0833, 2021). A site's number counts its element's sites in the structure's order.", "Spin–orbit coupling is left out, which can move the gradients at and beside Sb. In our tests it moved some heavy elements' by next to nothing, and Bi's in Bi₂Se₃ by over half.", "The remaining notes are on the crystal's structure and ground state.", "In a crystal of molecules, the gap in r²SCAN+rVV10 was typically 35 to 45% narrower than by G₀W₀ in our tests."], "caution": "Some of these results are doubtful; see the notes after them.", "values": {"sites": {"Sb": {"Vzz_1e21_V_per_m2": -6.99, "asymmetry": 0.71, "Vzz_axis": "towards a neighbouring F", "isotope": "121Sb", "quadrupole_coupling_size_MHz": 91.8, "highest_NQR_line_MHz": 25.5}, "P": {"Vzz_1e21_V_per_m2": -4.27, "asymmetry": 0.9}, "O1": {"Vzz_1e21_V_per_m2": 11.7, "asymmetry": 0.39, "isotope": "17O", "quadrupole_coupling_size_MHz": 7.25, "highest_NQR_line_MHz": 2.12}, "O2": {"Vzz_1e21_V_per_m2": 12.0, "asymmetry": 0.34, "isotope": "17O", "quadrupole_coupling_size_MHz": 7.45, "highest_NQR_line_MHz": 2.19}, "F1": {"Vzz_1e21_V_per_m2": 16.8, "asymmetry": 0.02}, "F2": {"Vzz_1e21_V_per_m2": 15.7, "asymmetry": 0.01}, "F3": {"Vzz_1e21_V_per_m2": 16.4, "asymmetry": 0.01}, "F4": {"Vzz_1e21_V_per_m2": 17.8, "asymmetry": 0.07}, "F5": {"Vzz_1e21_V_per_m2": 17.1, "asymmetry": 0.02}, "F6": {"Vzz_1e21_V_per_m2": 17.7, "asymmetry": 0.06}}}, "structure": {"cell": {"a": 5.412, "b": 7.226, "c": 7.145, "alpha": 87.62, "beta": 77.6, "gamma": 84.26}, "sites": [["Sb", "2i", 0.0843, 0.2386, 0.2496], ["P", "2i", 0.2735, 0.8032, 0.3289], ["O", "2i", 0.054, 0.7263, 0.4664], ["O", "2i", 0.2885, 0.0099, 0.3263], ["F", "2i", 0.1126, 0.5476, 0.8038], ["F", "2i", 0.1801, 0.9138, 0.7432], ["F", "2i", 0.2277, 0.1845, -0.0064], ["F", "2i", 0.2657, 0.7388, 0.1315], ["F", "2i", 0.3512, 0.3724, 0.2778], ["F", "2i", 0.4781, 0.2862, 0.6314]], "relaxed_in": "r²SCAN+rVV10", "starting_structure": "a calculated one from the Materials Project"}, "ground_state": {"method": "r²SCAN+rVV10", "program": "dft", "energy_above_hull_meV_per_atom": 0, "magnetic_order": "none"}, "notes_on_the_results": {"notes": ["By Löwdin's projections, Sb's p orbital along the axis of Vzz holds 0.48 electrons, and the two across it 0.51 each on average. These counts move charge from anions to cations, so they compare only between sites with like neighbours, and to about 0.03 electron. In our tests an imbalance of under 0.2 electron followed the gradient poorly.", "Where the asymmetry is near 1, Vzz's sign and axis say little."]}, "run_times": {"this_property": ["r²SCAN+rVV10 single point with electric field gradients (20 atoms, 160 k-points): 13 s on 16 vCPUs (AMD EPYC).", "r²SCAN+rVV10 single point (20 atoms, 160 k-points): 22 s on 16 vCPUs (AMD EPYC).", "Together these used 9.3 vCPU-minutes."]}}